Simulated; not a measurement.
{"formula": "Na2CePuBr8", "space_group": "P2/m", "property": "orbital make-up of the electronic states", "method": {"name": "r²SCAN+U (U = 1 eV on Ce and 1 eV on Pu), with Löwdin's projections of the states", "program": "dft", "known_error": "We haven't tested it with a U on an f shell, and without a U another choice of orbitals often changes a share by 10 to 60% of itself, and typically moves a centre by 0.1 eV, or by 0.3 for an early metal's d and 0.7 for a metal's p."}, "notes": ["The DFT code projects the states on free atoms' orbitals, made orthogonal by Löwdin's method, and our own script averages over energy, so counts and shares are approximate.", "A shell's centre is the mean energy of the middle 80% of its filled states, over all its element's atoms, and its marks are the means around their 10% and 90% points. Its count includes its share of the bonds, so a formally empty shell has one too.", "The U lowers the filled states of the shell that it acts on and raises the empty ones, so these figures depend on its size.", "In reality the 5f states of Pu are much changed by spin–orbit coupling and by correlation, which are left out, so their figures are only a rough guide.", "The shares of the highest filled and the lowest empty state are means over any states that are degenerate with them. Those within 0.3 eV can differ, since a flatter band nearby can outweigh that state.", "The rest of the states lies in shells that aren't named, such as most elements' outer s, or in no orbital, as between the atoms. Most metals' empty p shells aren't projected on, so their neighbours' counts and shares take in part of that weight.", "The d shells of Ce and Pu are wide enough to take in part of the neighbours' states, so their weight in the filled states can be too high.", "These states are calculated without spin–orbit coupling, which would split Br 4p and Ce 4f.", "The remaining notes are on the crystal's structure and ground state.", "In our tests on UO₂, CeO₂ and CeF₃, the gap in r²SCAN+U was about 1 to 3 eV too narrow (against the measured gaps in Chen and Kaltsoyannis, J. Phys. Chem. C 126, 11426, 2022; Lukens et al., Chemical Science, 2023; and Itoh et al., Journal of Luminescence, 2009).", "r²SCAN+U can choose the wrong magnetic order, or give one to a crystal that really has none."], "caution": "The crystal's structure or ground state is in some doubt; see the notes after the results.", "values": {"filled_shells": {"Ce 5d": {"electrons_per_atom": 1.6, "centre_eV": null, "lower_mark_eV": null, "upper_mark_eV": -1.8}, "Ce 4f": {"electrons_per_atom": 1.2, "centre_eV": -0.13, "lower_mark_eV": -1.7, "upper_mark_eV": 0.0}, "Pu 6d": {"electrons_per_atom": 1.8, "centre_eV": null, "lower_mark_eV": null, "upper_mark_eV": -2.0}, "Pu 5f": {"electrons_per_atom": 5.2, "centre_eV": -0.89, "lower_mark_eV": -2.2, "upper_mark_eV": -0.4}, "Br 4p": {"electrons_per_atom": 5.4, "centre_eV": -2.18, "lower_mark_eV": -3.2, "upper_mark_eV": -1.3}}, "shares_within_0.3_eV_of_the_valence_band_top_percent": {"Ce 4f": 100}, "shares_within_0.3_eV_of_the_conduction_band_bottom_percent": {"Pu 5f": 91, "Br 4p": 6, "Ce 4f": 1, "the rest": 1}, "shares_of_the_highest_filled_state_percent": {"Ce 4f": 100}, "shares_of_the_lowest_empty_state_percent": {"Pu 5f": 91, "Br 4p": 4, "Ce 4f": 4, "the rest": 1}, "other_spins_edge_below_the_valence_band_top_eV": 1.12, "other_spins_edge_above_the_conduction_band_bottom_eV": 1.33, "top_and_bottom_have_opposite_spins": false}, "structure": {"cell": {"a": 6.69, "b": 8.901, "c": 7.002, "beta": 92.75}, "sites": [["Na", "2i", 0, 0.2512, 0], ["Ce", "1g", 0.5, 0, 0.5], ["Pu", "1h", 0.5, 0.5, 0.5], ["Br", "2m", 0.2342, 0, 0.1667], ["Br", "2n", 0.2365, 0.5, 0.1709], ["Br", "4o", 0.2708, 0.2526, 0.6574]], "relaxed_in": "r²SCAN+U (U = 1 eV on Ce and 1 eV on Pu)", "starting_structure": "a calculated one from the Alexandria database"}, "ground_state": {"method": "r²SCAN+U", "program": "dft", "energy_above_hull_meV_per_atom": 29, "magnetic_order": "ferromagnetic", "kind_of_order_is_decided_in_this_method": false}, "notes_on_the_results": {"notes": ["Part of Ce 5d lies far down, among the s bands, which pull its lower mark down to −13.5 eV, and can pull its centre too, which comes out at −3.75 eV, so neither is given as a value.", "Part of Pu 6d lies far down, among the s bands, which pull its lower mark down to −14.5 eV, and can pull its centre too, which comes out at −4.76 eV, so neither is given as a value.", "Energies are from the valence-band top, and states are counted down to −12 eV, or −17 for Ce 5d, Pu 6d and Br 4p. A shell may have gaps between its marks, so its centre is a mean and needn't be a level. Weight in a distant band can pull a mark far out, and the centre too.", "The remaining notes are on the crystal's structure and ground state.", "The ground state's moments on plutonium are the spins alone, without the orbital moments that spin–orbit coupling brings. The real moments on plutonium, and their order, may be quite different, or they may vanish.", "The magnetic order is undecided, since the lowest states are too close to rank with confidence.", "The magnetic order is in doubt, since the runs that ranked the orders may have filled the orbitals differently.", "The electrons with a U may settle in several states, and this is the lowest that a search found in this cell."]}, "run_times": {"this_property": ["r²SCAN+U single point with density of states (12 atoms, 48 k-points, 504-point k-mesh for the density of states, spin-polarised): 93 s on 16 vCPUs (Intel Xeon)."]}}